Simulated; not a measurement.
{"formula": "Sr2CdBiSb", "space_group": "Cmc2_1", "property": "refractive index and optical absorption", "method": {"name": "r²SCAN+rVV10 by independent particles, moved to HSE06's gap, without excitons, local fields, phonons or spin–orbit coupling", "program": "dft", "known_error": "In our test on PbTe, whose gap spin–orbit coupling nearly closes, this method falsely made it a solar cell of 28% efficiency."}, "notes": ["If p, d or f levels of Bi and Sb form a band edge, spin–orbit coupling mixes them, which can shrink the spread between polarisations.", "The onsets share the error of HSE06's gap. In our tests on 56 compounds of Tl, Pb or Bi, HSE06 without spin–orbit coupling missed the measured gap by 0.5 eV on average, and was usually too wide.", "The remaining notes are on the crystal's structure and ground state.", "The ground state's two gaps alone don't show whether spin–orbit coupling has inverted the bands.", "Without spin–orbit coupling, the gap in r²SCAN+rVV10 of a compound of Pb, Bi or Po can be far wider than the real one, as it is in PbTe and Bi₂Te₃.", "With spin–orbit coupling a gap in r²SCAN+rVV10 is usually too narrow, unless the bands are inverted, so it needn't be nearer the real one than the gap without."], "caution": "Some of these results are doubtful; see the notes after them.", "structure": {"cell": {"a": 4.819, "b": 18.21, "c": 7.729}, "sites": [["Sr", "4a", 0, 0.0232, 0], ["Sr", "4a", 0, 0.1988, 0.3156], ["Cd", "4a", 0, 0.4064, 0.1618], ["Bi", "4a", 0, 0.1745, 0.7649], ["Sb", "4a", 0, 0.4343, 0.7841]], "relaxed_in": "r²SCAN+rVV10", "starting_structure": "a calculated one from the Open Quantum Materials Database"}, "values": {"refractive_index_at_long_wavelengths": 3.38, "electronic_permittivity": 11.4, "refractive_index_at_589_nm": 4.15, "refractive_index_at_589_nm_by_polarisation": {"along a": 4.39, "along b": 4.13, "along c": 3.94}, "birefringence_at_long_wavelengths": 0.145, "birefringence_at_589_nm": 0.454, "abbe_number": null, "onset_of_direct_absorption_at_1_per_μm_eV": 0.84, "onset_above_band_gap_eV": 0.14, "onset_of_direct_absorption_at_10_per_μm_eV": 1.89, "direct_absorption_at_589_nm_per_μm": 15, "efficiency_of_an_ideal_solar_cell_0.5_μm_thick_by_direct_absorption_percent": 20.7}, "ground_state": {"method": "r²SCAN+rVV10", "program": "dft", "energy_above_hull_meV_per_atom": 0, "magnetic_order": "none"}, "notes_on_the_results": {"notes": ["Spin–orbit coupling takes much of HSE06's gap, so this spectrum, which lacks it, may be far from the real one.", "Every transition is moved up by 0.14 eV, which makes the least direct gap 0.70 eV, as in HSE06. That is also its band gap.", "The transition across r²SCAN+rVV10's least direct gap, at Γ, is allowed: its Kane energy 2|p|²/m is 2.44 eV, as a mean over polarisations (0.00 along a, 0.00 along b and 7.3 along c). Another strong transition lies only 0.10 eV higher, and isn't counted.", "Some polarisation reaches 1 per μm at 0.75 eV, and at 1.48 eV all of them do, a spread of 0.73 eV. By axis, it is first reached at 1.48 eV along a, 0.86 eV along b and 0.75 eV along c.", "Up to 8 eV, the mean ε₂, smoothed by 0.1 eV, has a peak of 18 at 2.9 eV.", "Light of 589 nm lies above the direct gap, so the index there is the real part of a complex one, which we haven't tested and which can change fast with the wavelength. The mean index rises by 0.4102 from 656 to 486 nm, for an Abbe number of 7.7, which doesn't count, since the crystal absorbs at or near those wavelengths.", "Sunlight (AM1.5G) offers 60.5 mA/cm² above the band gap of 0.70 eV, of which a film 500 nm thick on a mirror, with no reflection at its front, absorbs 53.0. With only the radiative loss of a perfect absorber with that gap, a film's efficiency would be 20.7%.", "Spin–orbit coupling, which is left out, narrows the least direct gap by 0.40 eV, and may move the onsets by as much. A solar cell's efficiency could be far from this one.", "Spin–orbit coupling may invert these bands, which would make this spectrum's edge false."]}, "run_times": {"this_property": ["HSE06 single point with band energies (10 atoms, 48 k-points, bands at 1 k-point): 72 s on 16 vCPUs (Intel Xeon).", "r²SCAN+rVV10 single point with independent-particle optics (10 atoms, 135 k-points, 149 bands, k·p interpolation between the k-points): 2.1 min on 4 vCPUs (Intel Xeon).", "r²SCAN+rVV10 single point with independent-particle optics (10 atoms, 135 k-points, 1 k-point for the optics, 37 empty bands): 75 s on 4 vCPUs (Intel Xeon).", "Together these used 33 vCPU-minutes."]}}